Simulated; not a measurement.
{"formula": "MgRu2Sb2", "space_group": "I4/mmm", "property": "band gap", "method": {"name": "HSE06, without phonons or spin–orbit coupling, but for the values that name the coupling", "program": "dft", "known_error": "In our tests HSE06 closed several narrow gaps, of up to 0.3 eV, and an optical one of 0.75 eV. A zero can also be false where the real crystal has a lower symmetry."}, "values": {"band_gap_eV": 0.0, "band_gap_with_spin_orbit_eV": 0.0}, "structure": {"cell": {"a": 4.422, "c": 10.698}, "sites": [["Mg", "2a", 0, 0, 0], ["Ru", "4d", 0, 0.5, 0.25], ["Sb", "4e", 0, 0, 0.3694]], "relaxed_in": "r²SCAN", "starting_structure": "a guess, made by putting other elements into a known structure and scaling its cell"}, "ground_state": {"method": "r²SCAN", "program": "dft", "energy_above_hull_meV_per_atom": 311, "band_gap_eV": 0.0, "band_gap_with_spin_orbit_eV": 0.0, "magnetic_order": "none"}, "notes_on_the_results": {"notes": ["When HSE06 is made self-consistent with spin–orbit coupling, there is still no gap."]}, "run_times": {"this_property": ["HSE06 single point with band energies (5 atoms, 147 k-points, bands at 6 k-points): 12 s on 16 vCPUs (AMD EPYC).", "r²SCAN+SOC single point with band energies (5 atoms, 243 k-points, with a search for the band edges over many further k-points): 7 s on 16 vCPUs (AMD EPYC).", "HSE06+SOC single point with band energies (5 atoms, 147 k-points, bands at 3 k-points): 67 s on 16 vCPUs (AMD EPYC).", "Together these used 23 vCPU-minutes."]}}